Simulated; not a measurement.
{"formula": "HgTeCl", "space_group": "C2/m", "property": "relaxed structure and formation energy", "method": {"name": "r²SCAN+rVV10", "program": "dft", "known_error": "On layered crystals in our tests, it missed measured formation enthalpies by 0.08 eV per atom and volumes by 1.9% on average. Its competing phases and elements may have used any of our builds. Put on one zero, their energies agreed within 0.13 meV per atom in nine of ten, but about one magnetic run in fifty ended in another state."}, "notes": ["The values with spin–orbit coupling rest on a further run, with no atom moved. All the others leave it out.", "The hull is built from a list of measured and predicted phases of these elements, in the same method. Most of those were relaxed by a learned potential and then loosely by DFT, which in a few left the potential's cell as it was."], "caution": "Some of these results are doubtful; see the notes after them.", "values": {"formation_energy_eV_per_atom": -0.496, "energy_above_hull_meV_per_atom": 48, "cohesive_energy_eV_per_atom": 2.02, "band_gap_eV": 0.81, "gap_is_direct": false, "least_direct_gap_eV": 1.1, "density_g_per_cm3": 6.49, "volume_Å3_per_atom": 31.03, "magnetic_order": "none", "formation_energy_with_spin_orbit_eV_per_atom": -0.497, "band_gap_with_spin_orbit_eV": 0.81, "least_direct_gap_with_spin_orbit_eV": 1.1, "dimensions_of_bonding": 2, "is_polar": false, "nearest_neighbours_Å": {"Hg–Cl": 2.55, "Hg–Te": 2.76}, "neighbours": {"Hg": "2 Cl at 2.55 and 2.80 Å and 2 Te at 2.76 Å [HgCl₂Te₂, with angles of 87, 103, 113 and 121°]", "Te": "2 Hg at 2.76 Å and 1 Te at 2.78 Å", "Cl": "2 Hg at 2.55 and 2.80 Å (93° apart)"}, "shortest_distances_of_other_pairs_Å": {"Hg–Hg": 3.88}, "lowest_mixture_of_other_formulas": [{"formula": "Hg3Te2Cl2", "space_group": "I2_13", "share_of_atoms": 0.681, "formation_energy_eV_per_atom": -0.55, "structure_is_from": "the Materials Project"}, {"formula": "Te3Cl2", "space_group": "P2_1/c", "share_of_atoms": 0.208, "formation_energy_eV_per_atom": -0.421, "structure_is_from": "the Materials Project"}, {"formula": "Hg3TeCl4", "space_group": "Pbca", "share_of_atoms": 0.111, "formation_energy_eV_per_atom": -0.739, "structure_is_from": "the Materials Project"}], "energy_above_that_mixture_meV_per_atom": 48}, "structure": {"cell": {"a": 11.507, "b": 4.602, "c": 7.063, "beta": 95.31}, "sites": [["Hg", "4i", 0.0946, 0, 0.2868], ["Te", "4i", 0.3842, 0, 0.9228], ["Cl", "4i", 0.1415, 0, 0.6461]], "relaxed_in": "r²SCAN+rVV10", "before_relaxation": {"source": "a calculated one from the Alexandria database", "space_group": "P-1", "cell": {"a": 4.66, "b": 6.335, "c": 7.442, "alpha": 79.55, "beta": 89.74, "gamma": 73.41}, "sites": [["Hg", "2i", 0.0736, 0.3336, 0.2959], ["Te", "2i", 0.4042, 0.7226, 0.902], ["Cl", "2i", 0.108, 0.2202, 0.6504]]}}, "notes_on_the_results": {"notes": ["DFT reaches this structure both by itself and after a learned potential has taken the relaxation's first steps. No distortion of lower symmetry was looked for, except any that an order of spins or orbitals brings, so the crystal may be unstable against one.", "The crystal's relaxation began in space group P-1 with 6 atoms in the primitive cell, and ended within 0.03 Å of the higher symmetry of space group C2/m.", "Through its 2 Te and 2 Cl, Hg shares an edge with 1 Hg, and corners with 2 Hg (Hg–Te–Hg 113°).", "The strongest bonds, judged by their lengths, form layers, and the shortest contact between those is Te–Cl at 3.26 Å.", "The formation energy is relative to solid Hg, trigonal Te and Cl₂ molecules.", "No other structure of this formula was found to lie lower.", "No moments survive from a start with parallel spins.", "The band gap is indirect, from the zone-boundary point k = (1, 0, −0.5) to a point near k = (0.58, 0, 0.16). The least direct gap lies at a point near k = (0.66, 0, 0.15). Here k is in the reciprocal axes of the conventional cell.", "At its size, the gap in r²SCAN+rVV10 is typically 20 to 40% too narrow, by our tests, and can be under half the real one."]}, "run_times": {"relaxation_and_ground_state": ["The learned potential PET-MAD, first guess at the structure, which DFT may not use (6 atoms): 10 s on 4 vCPUs (Intel Xeon).", "r²SCAN+rVV10 single point, 3 runs (6 atoms): from 5 s (72 k-points) to 13 s (60 k-points, spin-polarised) on 4 vCPUs (AMD EPYC), summing to 30 s.", "r²SCAN+rVV10 relaxation, 6 runs (6 atoms): from 9 s (60 k-points, 2 steps) to 87 s (240 k-points, 8 steps) on 4 vCPUs (Intel Xeon), summing to 3.0 min.", "r²SCAN+rVV10 single point with band energies, 2 runs (6 atoms, 140 k-points): 11 s (bands at 45 k-points) and 20 s (bands at 326 k-points) on 4 vCPUs (Intel Xeon 6975P-C).", "r²SCAN+rVV10 single point with band energies, 2 runs (6 atoms, 140 k-points): 5 s (bands at 81 k-points) and 6 s (bands at 75 k-points) on 16 vCPUs (AMD EPYC).", "r²SCAN+rVV10+SOC single point with band energies (6 atoms, 72 k-points, bands at 15 k-points): 53 s on 4 vCPUs (Intel Xeon Platinum 8259CL).", "Together these used 23 vCPU-minutes."]}}